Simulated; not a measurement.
{"material": "amorphous SiO₂/largely crystalline HfO₂ with an oxide layer of 50% Ca and 50% Sr", "family": "dipole layers between amorphous silica and largely crystalline hafnia", "design": {"dopant": "Sr", "codopant": "Ca", "share": 50}, "added_cations_1e14_per_cm2": {"Ca": 3.63, "Sr": 3.63}, "method": "Learned potentials made this structure. NEP89 quenched the two films, and PET-MAD relaxed them, and then, with every mass set to 25 u, melted the middle of the stack at 5000 K, held it at 3200 K for 4.5 ps, cooled it to 1400 K in 9 ps and then to 100 K, and relaxed it. r²SCAN at 500 eV (PAW, Γ point, dipole correction) then relaxed it for up to 12 steps, towards 0.12 eV/Å. Atoms tagged 0 stayed where the potentials put them, and those tagged 2 moved as one body. The undoped stacks' and crystalline oxides' values were calculated beforehand in the DFT code, with the same PAW files. A threshold shift is the vacuum step of a blank, which is the same stack with a layer of HfO₂, less this stack's.", "check_against_measurements": "This method missed its check: for six elements, differences between mean shifts were 0.32 V off, where 0.25 was allowed and predicting no change gives 0.44. That supports a large change's direction, and not its size. The other quantities are unchecked. No measured shift was compared for Ca. Measured with Sr alone, in other stacks: the most negative of five caps of unknown dose (Kirsch et al., Applied Physics Letters, 2008), whose shifts were 0.25 to 0.6 V in size (Sivasubramani et al., VLSI Symposium 2007).", "limits": "There is no silicon channel, gate metal or fixed charge, and the layer was put at the interface by hand. The potentials have no explicit long-range electrostatics. PET-MAD's energies favour large dipoles more than r²SCAN's do, so it probably exaggerates differences between layers. The slab's free faces can set its gap. The melt's height is fixed by an assumed volume for each oxide, which the added thickness mostly repeats.", "note": "This is one small glass. Its step scatters from glass to glass by 0.6 to 1.2 V, depending on the layer, so only the mean of many is a prediction. A state's shares are as the DFT code divides it among the atoms, and another division would give other shares.", "zero_of_the_shifts": "The blank only adds HfO₂ to HfO₂, which should shift nothing, yet its vacuum step lies 0.26 ± 0.05 V from that of the stack with no layer, for an unknown cause. So the zero of these shifts is unsure by about that much, and those from the blank were mostly more negative than the measured ones.", "threshold_shift_of_all_cells_V": {"mean": -1.178, "standard_error": 0.075, "cells": 127, "mean_from_the_stack_with_no_layer": -0.917}, "r2SCAN": {"vacuum_step_hafnia_less_silica_eV": -0.83, "slab_gap_eV": 4.298, "highest_filled_state_shares": {"Si": 0.0, "O": 0.94, "Hf": 0.03, "Sr": 0.02, "Ca": 0.01}, "lowest_empty_state_shares": {"Si": 0.12, "O": 0.64, "Hf": 0.04, "Sr": 0.1, "Ca": 0.09}, "threshold_shift_V": -0.775, "largest_force_left_eV_per_angstrom": 0.122, "dopants": {"Ca": {"effective_coordination_number": 4.81, "oxygen_bond_angstrom": 2.32, "share_of_its_oxygens_on_Si": 0.44, "share_of_its_oxygens_on_Hf": 0.62}, "Sr": {"effective_coordination_number": 5.39, "oxygen_bond_angstrom": 2.582, "share_of_its_oxygens_on_Si": 0.55, "share_of_its_oxygens_on_Hf": 0.5}}, "Si_O_Si_bridges": 44, "oxygens_on_one_Si": 9, "O_O_bonds": 0}, "structure_from_the_learned_potentials": {"cell_angstrom": [10.5, 10.5, 29.0], "elements": "Si Si O O Si O O Si O Si Si Si O O O O Si Si O O O O Si O O O O O Si O Si O O O O O Si O Si O Si O O O O O O O O O Si O Si Si Si Si O Si O O O O O Si Si O O O O O O Si O Hf O Hf O O O O O O O O O Hf O Hf Hf O O O O O O Hf Hf O Hf Hf O O O O O O Hf Hf O Hf Hf Hf O O Hf O Hf O O Hf O Hf O O Hf Hf O Hf O O O O O O Hf O O O O Hf O Hf O O O O O Sr Ca O Ca Ca O Sr Sr Ca O O Sr O", "tags": "0110000100011010001011010101101001010110101110000001011100011110110101012221211111212112122112121111211222211121222122222222121122211122112211111111111111111111", "positions_angstrom": [[4.136, 7.156, 6.4], [8.261, 10.158, 12.115], [7.774, 0.492, 10.819], [8.192, 3.64, 8.718], [0.783, 10.255, 6.052], [3.46, 0.611, 9.084], [5.888, 6.121, 8.618], [3.694, 7.986, 11.643], [10.328, 5.417, 7.997], [1.398, 2.364, 6.545], [1.23, 7.497, 5.971], [6.473, 7.914, 12.547], [9.398, 9.069, 11.662], [1.045, 3.868, 6.121], [2.207, 3.004, 9.728], [9.166, 0.664, 8.917], [3.33, 0.616, 7.476], [4.938, 7.411, 9.015], [7.254, 9.276, 13.092], [4.761, 0.127, 6.937], [6.075, 1.898, 12.889], [6.619, 6.53, 13.293], [5.347, 4.935, 7.596], [4.871, 8.436, 12.679], [4.253, 4.158, 8.506], [10.093, 5.545, 18.007], [7.31, 9.97, 7.153], [1.137, 6.464, 10.086], [8.893, 7.676, 10.932], [4.71, 5.647, 6.281], [8.612, 1.829, 10.039], [0.608, 2.029, 7.926], [0.932, 1.259, 5.416], [1.344, 0.694, 10.403], [3.703, 7.352, 7.959], [3.176, 5.114, 10.756], [5.804, 9.42, 7.221], [4.707, 3.128, 10.944], [7.672, 2.276, 12.745], [8.168, 1.87, 6.771], [0.917, 2.038, 9.548], [9.794, 10.191, 6.648], [8.622, 0.93, 13.106], [3.728, 0.917, 11.75], [2.554, 7.05, 12.276], [0.265, 6.257, 5.528], [1.03, 7.616, 7.6], [5.348, 8.243, 6.153], [2.071, 10.156, 7.07], [5.714, 8.797, 8.725], [7.937, 3.423, 7.145], [10.097, 2.469, 10.365], [8.584, 0.428, 7.395], [2.893, 0.24, 10.539], [3.58, 3.816, 9.948], [1.853, 5.791, 11.416], [6.418, 3.913, 6.968], [10.377, 4.962, 6.434], [2.784, 7.264, 5.543], [4.579, 7.195, 10.539], [9.154, 6.3, 11.679], [7.842, 2.835, 11.196], [9.831, 7.456, 16.421], [0.256, 6.779, 8.765], [4.55, 2.22, 12.332], [7.197, 7.788, 11.02], [2.973, 2.084, 6.847], [9.424, 7.566, 9.376], [0.846, 8.879, 5.201], [1.073, 4.833, 12.386], [8.918, 4.305, 6.19], [9.083, 6.095, 16.799], [3.584, 0.4, 23.735], [10.204, 7.398, 22.272], [6.07, 2.148, 21.972], [8.739, 5.69, 19.705], [6.068, 5.647, 21.979], [4.755, 7.363, 20.116], [4.755, 9.056, 18.179], [7.507, 4.099, 19.625], [8.726, 5.183, 15.558], [1.958, 2.105, 17.813], [0.819, 9.146, 21.979], [2.74, 0.522, 15.746], [0.817, 5.649, 21.985], [0.926, 7.443, 18.143], [10.329, 0.651, 15.957], [2.291, 2.149, 23.364], [5.892, 0.332, 18.246], [8.833, 3.897, 23.74], [8.794, 2.153, 21.776], [7.421, 9.449, 18.364], [9.584, 0.482, 20.144], [3.546, 2.155, 21.78], [7.174, 1.811, 18.688], [10.204, 3.898, 22.269], [3.2, 2.076, 19.56], [2.172, 8.746, 17.278], [1.004, 3.877, 17.713], [8.861, 2.369, 19.656], [6.069, 9.147, 21.976], [10.33, 9.28, 18.214], [9.983, 4.014, 20.231], [3.545, 9.146, 21.783], [3.582, 3.897, 23.738], [8.791, 5.647, 21.783], [2.29, 5.647, 23.368], [3.406, 9.1, 19.682], [6.12, 7.61, 16.36], [8.942, 9.092, 19.652], [2.29, 9.146, 23.367], [1.336, 0.211, 17.199], [8.833, 0.4, 23.73], [8.831, 7.398, 23.742], [7.539, 9.146, 23.364], [10.109, 7.358, 20.009], [10.207, 0.398, 22.263], [6.392, 3.896, 23.789], [3.542, 5.647, 21.782], [7.541, 2.149, 23.36], [3.581, 7.397, 23.737], [4.957, 0.398, 22.265], [6.394, 0.4, 23.79], [1.142, 3.896, 23.796], [3.398, 5.6, 19.545], [7.539, 5.646, 23.367], [5.05, 5.588, 18.244], [5.957, 3.68, 18.413], [1.144, 0.399, 23.79], [1.141, 7.4, 23.799], [6.391, 7.398, 23.792], [9.786, 2.766, 17.969], [4.748, 0.367, 20.113], [2.242, 0.201, 19.348], [4.953, 3.897, 22.264], [8.793, 9.144, 21.781], [4.682, 3.81, 20.101], [0.662, 3.703, 15.774], [0.819, 2.15, 21.976], [4.954, 7.396, 22.266], [4.609, 2.087, 18.074], [6.114, 7.411, 18.378], [7.561, 7.39, 19.878], [2.234, 3.878, 19.576], [2.146, 5.725, 17.826], [2.239, 7.435, 19.719], [6.257, 3.599, 16.442], [1.443, 2.025, 14.265], [9.734, 5.164, 13.504], [5.951, 0.295, 16.278], [8.89, 2.81, 15.932], [6.456, 5.604, 15.374], [3.756, 2.729, 13.614], [7.246, 5.078, 10.587], [4.184, 8.991, 15.754], [4.676, 2.041, 15.674], [7.747, 6.104, 17.753], [2.953, 9.174, 10.858], [8.421, 9.476, 16.037], [8.216, 3.39, 13.73]]}, "structure_after_r2SCAN": {"cell_angstrom": [10.5, 10.5, 29.0], "elements": "Si Si O O Si O O Si O Si Si Si O O O O Si Si O O O O Si O O O O O Si O Si O O O O O Si O Si O Si O O O O O O O O O Si O Si Si Si Si O Si O O O O O Si Si O O O O O O Si O Hf O Hf O O O O O O O O O Hf O Hf Hf O O O O O O Hf Hf O Hf Hf O O O O O O Hf Hf O Hf Hf Hf O O Hf O Hf O O Hf O Hf O O Hf Hf O Hf O O O O O O Hf O O O O Hf O Hf O O O O O Sr Ca O Ca Ca O Sr Sr Ca O O Sr O", "tags": "0110000100011010001011010101101001010110101110000001011100011110110101012221211111212112122112121111211222211121222122222222121122211122112211111111111111111111", "positions_angstrom": [[4.136, 7.156, 6.4], [8.146, 10.491, 11.85], [7.558, 0.857, 10.625], [8.192, 3.64, 8.718], [0.783, 10.255, 6.052], [3.46, 0.611, 9.084], [5.888, 6.121, 8.618], [3.609, 8.062, 11.587], [10.328, 5.417, 7.997], [1.398, 2.364, 6.545], [1.23, 7.497, 5.971], [6.375, 8.247, 12.332], [9.289, 9.413, 11.406], [1.045, 3.868, 6.121], [2.155, 3.1, 9.683], [9.166, 0.664, 8.917], [3.33, 0.616, 7.476], [4.938, 7.411, 9.015], [7.135, 9.616, 12.841], [4.761, 0.127, 6.937], [6.067, 2.198, 12.83], [6.472, 6.824, 13.025], [5.347, 4.935, 7.596], [4.771, 8.704, 12.531], [4.253, 4.158, 8.506], [9.88, 6.546, 17.62], [7.31, 9.97, 7.153], [1.162, 6.464, 10.054], [8.856, 7.94, 10.808], [4.71, 5.647, 6.281], [8.533, 2.149, 9.859], [0.608, 2.029, 7.926], [0.932, 1.259, 5.416], [1.366, 0.825, 10.47], [3.703, 7.352, 7.959], [3.208, 5.119, 10.798], [5.804, 9.42, 7.221], [4.726, 3.1, 10.772], [7.665, 2.579, 12.63], [8.168, 1.87, 6.771], [0.888, 2.096, 9.547], [9.794, 10.191, 6.648], [8.576, 1.193, 12.905], [3.832, 0.898, 11.726], [2.53, 7.077, 12.251], [0.265, 6.257, 5.528], [1.03, 7.616, 7.6], [5.348, 8.243, 6.153], [2.071, 10.156, 7.07], [5.714, 8.797, 8.725], [7.937, 3.423, 7.145], [10.066, 2.575, 10.312], [8.584, 0.428, 7.395], [2.892, 0.289, 10.548], [3.556, 3.842, 9.916], [1.856, 5.804, 11.387], [6.418, 3.913, 6.968], [10.377, 4.962, 6.434], [2.784, 7.264, 5.543], [4.552, 7.24, 10.54], [9.12, 6.663, 11.705], [7.841, 3.148, 11.106], [9.669, 8.319, 15.834], [0.256, 6.779, 8.765], [4.544, 2.319, 12.207], [7.153, 8.043, 10.844], [2.973, 2.084, 6.847], [9.453, 7.646, 9.307], [0.846, 8.879, 5.201], [0.997, 4.868, 12.309], [8.918, 4.305, 6.19], [8.885, 7.037, 16.378], [3.317, 1.46, 23.304], [9.937, 8.458, 21.84], [5.803, 3.208, 21.54], [8.492, 6.735, 19.289], [5.8, 6.707, 21.548], [4.487, 8.417, 19.66], [4.532, 10.117, 17.769], [7.276, 5.134, 19.168], [8.422, 5.947, 15.317], [1.79, 3.134, 17.356], [0.552, 10.206, 21.548], [2.326, 1.389, 15.408], [0.549, 6.708, 21.554], [0.693, 8.428, 17.821], [9.976, 1.647, 15.68], [2.024, 3.209, 22.932], [5.65, 1.385, 17.845], [8.565, 4.957, 23.309], [8.526, 3.213, 21.345], [7.164, 10.484, 17.941], [9.332, 1.516, 19.684], [3.279, 3.215, 21.348], [7.029, 2.87, 18.102], [9.936, 4.958, 21.837], [2.924, 3.107, 19.184], [1.995, 9.822, 17.171], [0.819, 4.902, 17.247], [8.64, 3.42, 19.232], [5.802, 10.207, 21.545], [10.014, 10.203, 17.727], [9.723, 5.075, 19.811], [3.277, 10.206, 21.352], [3.315, 4.957, 23.307], [8.523, 6.707, 21.352], [2.023, 6.706, 22.937], [3.101, 10.133, 19.208], [5.899, 8.691, 15.95], [8.678, 10.125, 19.22], [2.022, 10.206, 22.936], [1.013, 1.245, 16.891], [8.565, 1.46, 23.299], [8.564, 8.458, 23.31], [7.272, 10.206, 22.933], [9.855, 8.394, 19.589], [9.94, 1.458, 21.832], [6.124, 4.956, 23.358], [3.274, 6.707, 21.35], [7.274, 3.209, 22.929], [3.314, 8.457, 23.305], [4.69, 1.458, 21.834], [6.126, 1.46, 23.358], [0.874, 4.956, 23.364], [3.177, 6.652, 19.123], [7.272, 6.706, 22.935], [4.856, 6.636, 17.789], [5.687, 4.708, 18.034], [0.877, 1.459, 23.358], [0.874, 8.46, 23.368], [6.124, 8.458, 23.361], [9.641, 3.781, 17.59], [4.479, 1.405, 19.682], [1.925, 1.286, 19.027], [4.686, 4.957, 21.833], [8.526, 10.204, 21.35], [4.433, 4.899, 19.692], [0.578, 4.734, 15.32], [0.552, 3.21, 21.545], [4.686, 8.456, 21.834], [4.376, 3.118, 17.755], [5.886, 8.507, 17.988], [7.302, 8.44, 19.494], [1.998, 4.93, 19.131], [1.944, 6.79, 17.385], [1.969, 8.415, 19.391], [5.91, 4.551, 16.065], [1.015, 2.763, 13.811], [9.812, 5.653, 13.563], [5.575, 1.366, 15.898], [8.284, 3.585, 15.837], [6.152, 6.584, 15.235], [3.58, 3.012, 13.254], [7.042, 5.392, 10.987], [3.943, 10.028, 15.374], [4.155, 3.05, 15.441], [7.565, 7.244, 17.335], [2.81, 9.207, 10.807], [8.214, 10.347, 15.574], [8.241, 3.721, 13.577]]}, "run_times": ["melt and quench of 2 cells with the learned potential PET-MAD, 64 runs (160 atoms): 1,929 to 5,325 s each on 4 vCPUs (AMD EPYC, Intel Xeon).", "r²SCAN relaxation, 127 runs (160 atoms): 106 to 887 s each on 16 vCPUs (AMD EPYC, Intel Xeon).", "HSE06 single point, 4 runs (160 atoms): 398 to 723 s each on 16 vCPUs (AMD EPYC, Intel Xeon)."]}